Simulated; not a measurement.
{"formula": "Zn3TeSe2", "space_group": "Cc", "property": "surface energy and band edges", "of": {"face": "(1 0 1)", "terminations": ["Zn, with ZnTeSe2 at 0.09 Å beneath it as cut", "Zn, with ZnTeSe2 at 0.10 Å beneath it as cut"]}, "method": {"name": "r²SCAN+rVV10 on a slab, with HSE06 for the band edges that are marked so", "program": "dft", "known_error": "In our tests on ten faces, ionisation energies were on average 0.4 eV off in HSE06 and 0.8 in r²SCAN, and up to 1.1 and 1.7 too low (MgO), and seven faces' affinities 0.3 and 0.4 eV off on average, and up to 0.9 and 1.2; the surface energy is untested."}, "notes": ["The cut breaks 5.6 Zn–Se (2.44 to 2.47 Å) and 2.8 Zn–Te (2.60 to 2.61 Å) bonds per nm², for the two new faces together.", "The slab's two sides differ, so its energy and stress are their means, and any pair of numbers is in the order of the terminations.", "The slab is bare and stoichiometric. A learned potential (PET-OMat) chose its cut and starting positions, from which r²SCAN+rVV10 relaxed it, with its middle held. A reconstruction may have been missed.", "The remaining notes are on the crystal's structure and ground state.", "The gap in r²SCAN+rVV10 is typically 20 to 30% too narrow, by our tests.", "With spin–orbit coupling a gap in r²SCAN+rVV10 is usually too narrow, so it needn't be nearer the real one than the gap without."], "values": {"mean_surface_energy_J_per_m2": 0.5, "ionisation_energy_eV": [5.65, 5.65], "electron_affinity_eV": [3.92, 3.92], "ionisation_energy_hse06_eV": [5.94, 5.94], "electron_affinity_hse06_eV": [3.67, 3.66], "mean_tensile_surface_stress_averaged_over_directions_N_per_m": 0.3, "outer_atoms_move_out_from_slab_middle_A": [{"Zn": -0.56}, {"Zn": -0.5}]}, "structure": {"cell": {"a": 7.088, "b": 12.278, "c": 7.086, "beta": 109.43}, "sites": [["Zn", "4a", 0, 0.0824, 0], ["Zn", "4a", 0.0215, 0.2409, 0.5016], ["Zn", "4a", 0.0264, 0.4066, 0.0202], ["Te", "4a", 0.3911, 0.0853, 0.1315], ["Se", "4a", 0.39, 0.2541, 0.6326], ["Se", "4a", 0.3912, 0.4172, 0.1319]], "relaxed_in": "r²SCAN+rVV10", "starting_structure": "a calculated one from the Alexandria database", "slab": {"atoms": 96, "thickness_A": 16.4, "surface_cell": {"a": 11.57, "b": 12.28, "gamma": 90.0}}}, "ground_state": {"method": "r²SCAN+rVV10", "program": "dft", "energy_above_hull_meV_per_atom": 14, "magnetic_order": "none"}, "notes_on_the_results": {"notes": ["The values leave out spin–orbit coupling, which takes the crystal's gap from 1.73 to 1.57 eV, and can move both band edges."]}, "run_times": {"this_property": ["The learned potential PET-OMat, first guess at the structure, which DFT may not use (12 atoms): 8 s on 4 vCPUs (Intel Xeon).", "The learned potential PET-OMat, screening and relaxations of candidate slabs, 3 runs (at most 128 atoms): from 97 s (1 face) to 3.8 min (14 faces) on 16 vCPUs, summing to 7.5 min.", "r²SCAN+rVV10 relaxation in a fixed cell, 2 runs (cell with vacuum, 4 steps): 4 s (24 atoms, 9 k-points) and 5 s (60 atoms, 4 k-points) on one H100 GPU.", "r²SCAN+rVV10 relaxation in a fixed cell (36 atoms, 9 k-points, cell with vacuum, 5 steps): 1.9 min on 4 vCPUs (Intel Xeon 6975P-C).", "r²SCAN+rVV10 relaxation in a fixed cell, 3 runs (cell with vacuum, 4 steps): from 45 s (60 atoms, 3 k-points) to 1.7 min (96 atoms, 4 k-points) on 16 vCPUs (AMD EPYC), summing to 3.7 min.", "r²SCAN+rVV10 single point, 7 runs: from 11 s (12 atoms, 36 k-points) to 68 s (24 atoms, 9 k-points, cell with vacuum) on 4 vCPUs, summing to 4.2 min.", "r²SCAN+rVV10 single point, 2 runs (96 atoms, cell with vacuum): 5 s (3 k-points) and 5 s (4 k-points) on one H100 GPU.", "r²SCAN+rVV10 single point, 5 runs (cell with vacuum): from 27 s (60 atoms, 2 k-points) to 1.7 min (96 atoms, 4 k-points) on 16 vCPUs (AMD EPYC), summing to 4.2 min.", "r²SCAN+rVV10 single point with band energies, 3 runs: from 9 s (12 atoms, 3×3×3 k-mesh, bands at 1 k-point) to 2.4 min (36 atoms, 9 k-points, bands at 20 k-points, cell with vacuum) on 4 vCPUs, summing to 2.8 min.", "r²SCAN+rVV10 single point with band energies, 2 runs (96 atoms, cell with vacuum): 3.8 min (3 k-points, bands at 11 k-points) and 10 min (4 k-points, bands at 12 k-points) on 16 vCPUs.", "HSE06 single point (12 atoms, 36 k-points): 29 s on 16 vCPUs (AMD EPYC).", "HSE06 single point, 3 runs (cell with vacuum): from 6.0 min (24 atoms, 4 k-points) to 51 min (60 atoms, 2 k-points) on 16 vCPUs (AMD EPYC), summing to 95 min.", "Together these used 34 vCPU-hours and 19 s of an H100.", "These runs were for 3 cuts of its faces together."]}}